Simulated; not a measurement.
{"subject": "Diffusion of one Au adatom on Al(111) under 3% of biaxial tension", "series": ["Adatoms on Al(111) under 3% of biaxial tension, in which the adatom changes", "Au adatoms on Al(111), under strain, in which the biaxial strain changes"], "substrate": "The cell has Al₆₄ and one adatom, in 11.62 × 11.62 Å at 60°, and is 22.4 Å high. It was cut from the fcc crystal (a = 3.990 Å in r²SCAN+rVV10), with close-packed rows along x, and its lowest 32 atoms are held. The clean slab was relaxed in each semilocal method, also from one random shake, which found nothing lower by over 0.02 eV. No other reconstruction was tried, whatever the real face does.", "method": {"r²SCAN+rVV10": "Plane-wave PAW in the DFT code, with a cutoff of 450 eV (the middle of a smooth one), 3 × 3 k-points centred on Γ, Gaussian smearing of 0.15 eV extrapolated to zero, and a dipole correction. Sites and saddles were run without spin, unless a test of each found a lower magnetic state. Each site and saddle is converged to 0.03 eV/Å on DFT's own forces, and each saddle's DFT curvature along its path is negative or nearly zero, unless a doubt says otherwise. Forces had an SCF tolerance of 1e-6 eV an atom, which is looser than the default. Each energy had the default, and the program's search for lower electronic states.", "PBEsol": "Converged in the same way at its own lattice constant (+0.6%), with a cutoff of 420 eV. Its points began at r²SCAN+rVV10's, and it had no search of its own for other sites or paths.", "RPBE": "Converged in the same way at its own lattice constant (+1.9%), with a cutoff of 420 eV. Its points began at r²SCAN+rVV10's, and it had no search of its own for other sites or paths.", "search": "The learned potential PET-MAD-S v1.6.0 and then PET-OMAD-S v1.0.0, corrected to this case's 25 r²SCAN+rVV10 points, proposed the structures. From 6 unlike places it found 2 sites and traced 2 paths between sites, and 4 exchanges with one surface atom, of which DFT followed the lowest if it came within about 0.6 eV of the hops. Every energy here is DFT's, but which sites a saddle joins, and the stability of each point in other directions, rest on that corrected potential.", "left_out": "The energies have no zero-point or thermal part, and no spin–orbit coupling. The cell is neutral, and the surface has no defects but those named."}, "known_errors": ["No measurement on a strained, capped, alloyed or partly covered metal was compared. Against 87 measured barriers on flat faces, mostly of metals, r²SCAN+rVV10's median error is 26% (0.08 eV), more often too high than too low, which misses our mark of 20%. Between cases that share an adatom or a substrate and differ by over 0.1 eV, it has the right order in 169 of 186 pairs, with a mean error of 47% of the mean difference. The measurements have errors too, and those of different laboratories sometimes differ severalfold. On the 67 that all three have, the median errors are 25% in r²SCAN+rVV10, 26% in PBEsol and 19% in RPBE.", "Against 26 measured adsorption energies of metal atoms, nearly all on metals, r²SCAN+rVV10's median error is 26% (0.53 eV; always guessing the measured median gives 15%), and it binds too strongly in 21. That misses our mark of 10%.", "A harder search from other starts, begun on another potential, was made for 24 random cases of this sort. It changed none of 31 barriers by over 0.03 eV, and 2 more had a value in only one of the searches. Rearranged structures are only met by chance, and it met one over 0.1 eV below the usual search's lowest in 1 of those cases. In one its lowest site was 1.6 eV (20%) higher.", "In 15 random cases on flat metals, two more layers with a finer k-mesh and more vacuum changed barriers by a mean of 0.01 eV (2% of their mean size) and at most 0.03 eV, and adsorption energies by a mean of 0.04 eV (1% or less of their mean size) and at most 0.14 eV. In 1 case the larger cell gave no barrier. In one more the two cells' lowest sites were unlike structures, 2.8 eV apart.", "In 11 random cases on flat metals, a wider cell changed barriers by a mean of 0.01 eV (3% of their mean size) and at most 0.07 eV, and adsorption energies by a mean of 0.04 eV (1% of their mean size) and at most 0.11 eV. In one more the two cells' lowest sites were unlike structures, 1.1 eV apart."], "meanings": "An adsorption energy is from the clean slab and the free atom, and is negative where the atom binds. A barrier for hopping is the highest saddle on the lowest route that was found from the adatom's lowest site to a copy of it, less that site's energy. A structure counts as rearranged, and not as a site, if an atom of the slab has left its place, or if the adatom lies over 2 Å below where it would touch the slab from above (by covalent radii). In an exchange the adatom takes a surface atom's place, and that atom becomes the adatom. Its barrier also counts from the lowest site.", "energies_eV": {"barrier for hopping, in the easiest direction": {"r²SCAN+rVV10": 0.108, "PBEsol": 0.063, "RPBE": 0.11}, "barrier for exchange with a surface atom": {"r²SCAN+rVV10": 0.427, "PBEsol": 0.331, "RPBE": 0.343}, "adsorption energy": {"r²SCAN+rVV10": -3.87, "PBEsol": -3.93, "RPBE": -3.007}}, "agreement_between_methods": ["The barrier for hopping spans 0.047 eV among these 3 methods, or 50% of their mean size.", "The adsorption energy spans 0.923 eV among these 3 methods, or 26% of their mean size.", "Of the easiest hop and exchange, the easiest hop is lower in r²SCAN+rVV10, PBEsol and RPBE.", "They agree on the sign of each energy that more than one of them gives."], "rates_per_second": {"about": "At 25, 100, 250 and 400 °C, for crossing one copy of that saddle from the site that its barrier counts from, by transition-state theory with no tunnelling or recrossing. Every method takes r²SCAN+rVV10's prefactors, which treat the adatom alone, on a held slab, as a quantum harmonic oscillator. The prefactors haven't been checked against measurements, and an error of 0.1 eV in a barrier changes a rate 49-fold at 25 °C and 5.6-fold at 400 °C.", "hopping, in the easiest direction": {"prefactor": "1.5e12, 1.5e12, 1.5e12, 1.5e12 (from vibrations of 2.1, 2.1 and 3.0 THz at the site, and 2.9 and 3.0 THz across the saddle)", "note": "The barrier is under 3 kT from 25 °C in PBEsol, and from 250 °C in r²SCAN+rVV10 and RPBE. The motion is then no longer by separate hops, and the rate is only a scale.", "r²SCAN+rVV10": "2.3e10, 5.4e10, 1.4e11, 2.4e11", "PBEsol": "1.3e11, 2.2e11, 3.8e11, 5.2e11", "RPBE": "2.1e10, 5.0e10, 1.3e11, 2.3e11", "fastest_over_slowest": "6.2, 4.3, 2.8, 2.2"}, "exchange with a surface atom": {"prefactor": "1.5e12, 1.5e12, 1.5e12, 1.5e12 (assumed to be that for hopping in the easiest direction, so these rates may be tenfold off or more)", "r²SCAN+rVV10": "9.3e4, 2.6e6, 1.2e8, 9.8e8", "PBEsol": "3.9e6, 5.2e7, 1.0e9, 5.1e9", "RPBE": "2.5e6, 3.6e7, 7.6e8, 4.2e9", "fastest_over_slowest": "42, 20, 8.4, 5.2"}}, "routes_in_r²SCAN+rVV10": {"barrier for hopping, in the easiest direction": "Routes of this height span the whole plane. On the corrected potential one of them has 2 moves, of 1.7 and 1.7 Å, and advances by (1.4, 2.5) Å.", "barrier for exchange with a surface atom": "On the corrected potential the Al atom that is pushed out ends 2.9 Å from where the adatom was."}, "sites_and_saddles_in_r²SCAN+rVV10": {"lowest site": {"place": "an fcc hollow (above no atom of the second layer)", "nearest_neighbours_A": "3 Al at 2.48", "height_over_the_clean_slab's_outermost_atom_A": 1.69, "most_displaced_atom_of_the_slab": "Al, by 0.21 Å", "adatom's_Bader_charge_e": -1.47, "adatom's_Hirshfeld_moment_muB": 0.0, "change_in_the_work_function_eV": 0.08, "atoms_around_the_adatom_A": "Au 0.00 0.00 0.00; Al -1.62 -0.94 -1.63; Al 0.00 1.87 -1.63; Al 1.62 -0.94 -1.63; Al 2.92 1.68 -1.69; Al -2.92 1.68 -1.69; Al 0.00 -3.37 -1.69"}, "saddle of the hop": {"energy_over_the_lowest_site_eV": 0.108, "place": "a bridge", "nearest_neighbours_A": "2 Al at 2.42, 1 Al at 2.66, 1 Al at 2.89", "height_over_the_clean_slab's_outermost_atom_A": 1.58, "most_displaced_atom_of_the_slab": "Al, by 0.36 Å", "adatom's_Bader_charge_e": -1.67, "adatom's_Hirshfeld_moment_muB": 0.0, "change_in_the_work_function_eV": 0.15, "adatom's_rough_share_of_the_motion_along_the_path": 0.81, "atoms_around_the_adatom_A": "Au 0.00 0.00 0.00; Al -1.81 0.17 -1.59; Al 1.81 0.17 -1.59; Al 0.00 -2.27 -1.40; Al 0.00 2.52 -1.42; Al 0.00 -0.68 -3.75; Al 2.97 -2.42 -1.59; Al -2.97 -2.42 -1.59"}, "saddle of the exchange": {"energy_over_the_lowest_site_eV": 0.427, "nearest_neighbours_A": "1 Al at 2.41, 1 Al at 2.44, 1 Al at 2.49", "height_over_the_clean_slab's_outermost_atom_A": 1.3, "most_displaced_atom_of_the_slab": "Al, by 1.66 Å, with its neighbours 1 Au at 2.41, 1 Al at 2.55, 1 Al at 2.57 Å", "adatom's_Hirshfeld_moment_muB": 0.0, "change_in_the_work_function_eV": 0.18, "adatom's_rough_share_of_the_motion_along_the_path": 0.37, "atoms_around_the_adatom_A": "Au 0.00 0.00 0.00; Al -1.99 -1.34 -0.09; Al 0.57 1.97 -1.32; Al 2.00 -0.82 -1.24; Al -2.33 1.55 -1.20; Al 0.42 -3.26 -1.27; Al -0.97 0.86 -3.51; Al 0.43 -1.60 -3.50; Al 3.42 1.77 -1.36; Al 1.92 0.90 -3.54"}, "end of the exchange": {"energy_over_the_lowest_site_eV": 0.001, "nearest_neighbours_A": "1 Al at 2.51, 2 Al at 2.56, 2 Al at 2.64, 2 Al at 2.86, 1 Al at 2.97", "height_over_the_clean_slab's_outermost_atom_A": -0.11, "most_displaced_atom_of_the_slab": "Al, by 2.00 Å, with its neighbours 1 Au at 2.51, 2 Al at 2.61 Å", "place": "in the place of the atom that it pushed out", "adatom's_Bader_charge_e": -2.79, "adatom's_Hirshfeld_moment_muB": 0.0, "change_in_the_work_function_eV": 0.09, "atoms_around_the_adatom_A": "Au 0.00 0.00 0.00; Al -1.63 -0.93 1.67; Al 2.54 -0.30 0.10; Al 1.01 2.35 0.10; Al 0.93 -1.16 -2.18; Al -0.54 1.39 -2.18; Al 0.79 -2.74 0.15; Al -1.98 2.06 0.15; Al -1.97 -1.14 -1.91; Al 2.40 1.39 -2.18; Al -2.15 -3.05 0.22; Al -3.72 -0.34 0.22"}, "other site 1": {"energy_over_the_lowest_site_eV": 0.041, "place": "an hcp hollow (above an atom of the second layer)", "nearest_neighbours_A": "3 Al at 2.47", "height_over_the_clean_slab's_outermost_atom_A": 1.67, "most_displaced_atom_of_the_slab": "Al, by 0.21 Å", "adatom's_Bader_charge_e": -1.59, "adatom's_Hirshfeld_moment_muB": 0.0, "change_in_the_work_function_eV": 0.14, "atoms_around_the_adatom_A": "Au 0.00 0.00 0.00; Al 1.62 0.94 -1.60; Al 0.00 -1.88 -1.60; Al -1.63 0.94 -1.60; Al 2.93 -1.69 -1.66; Al -2.93 -1.69 -1.66; Al 0.00 3.38 -1.66; Al 0.00 0.00 -3.83"}}, "clean_surface": {"work_function_eV": {"r²SCAN+rVV10": 4.02, "PBEsol": 3.98, "RPBE": 3.85}}, "free_atom": {"moment_muB": {"r²SCAN+rVV10": 1.0, "PBEsol": 1.0, "RPBE": 1.0}}, "run_times": ["r²SCAN+rVV10 relaxation of a bulk metal in the DFT code (1 atoms): 7 s on 8 vCPUs (AMD EPYC).", "r²SCAN+rVV10 relaxation of a clean slab (64 atoms): 92 s on 16 vCPUs (AMD EPYC).", "search for sites and paths on the learned potential PET-MAD-S v1.6.0 (65 atoms): 321 s on 8 vCPUs (AMD EPYC).", "r²SCAN+rVV10 single points that steer the search in the DFT code, 4 runs (65 atoms): 8 to 15 s each on one H100.", "search for sites and paths on the learned potential PET-OMAD-S v1.0.0, corrected to the DFT points so far, 4 runs (65 atoms): 146 to 274 s each on 8 vCPUs (AMD EPYC).", "r²SCAN+rVV10 points that settle a minimum, and its search for lower states, in the DFT code, 3 runs (65 atoms): 30 to 37 s each on one H100.", "r²SCAN+rVV10 points that settle a saddle, and its search for lower states, in the DFT code, 3 runs (65 atoms): 24 to 29 s each on one H100.", "r²SCAN+rVV10 single point of a clean slab, with the search for lower states, in the DFT code (64 atoms): 151 s on 16 vCPUs (AMD EPYC 9755).", "r²SCAN+rVV10 states of a free atom in the DFT code (1 atoms): 21 s on 8 vCPUs (AMD EPYC).", "r²SCAN+rVV10 single points for the adatom's vibrations in the DFT code, 2 runs (65 atoms): 16 to 17 s each on one H100.", "PBEsol relaxation of a bulk metal in the DFT code (1 atoms): 5 s on 8 vCPUs (AMD EPYC).", "PBEsol relaxation of a clean slab, 2 runs (64 atoms): 7 to 57 s each on 16 vCPUs (AMD EPYC).", "PBEsol single point of a clean slab, with the search for lower states, in the DFT code (64 atoms): 96 s on 16 vCPUs (Intel Xeon 6975P-C).", "PBEsol states of a free atom in the DFT code (1 atoms): 10 s on 8 vCPUs (AMD EPYC).", "PBEsol points that settle a minimum, and its search for lower states, in the DFT code, 2 runs (65 atoms): 23 to 25 s each on one H100.", "PBEsol points that settle a saddle, and its search for lower states, in the DFT code, 2 runs (65 atoms): 22 to 29 s each on one H100.", "RPBE relaxation of a bulk metal in the DFT code (1 atoms): 6 s on 8 vCPUs (AMD EPYC).", "RPBE relaxation of a clean slab, 2 runs (64 atoms): 11 to 60 s each on 16 vCPUs (AMD EPYC, Intel Xeon).", "RPBE single point of a clean slab, with the search for lower states, in the DFT code (64 atoms): 108 s on 16 vCPUs (AMD EPYC 9755).", "RPBE states of a free atom in the DFT code (1 atoms): 9 s on 8 vCPUs (AMD EPYC).", "RPBE points that settle a minimum, and its search for lower states, in the DFT code, 2 runs (65 atoms): 19 to 24 s each on one H100.", "RPBE points that settle a saddle, and its search for lower states, in the DFT code, 2 runs (65 atoms): 22 to 31 s each on one H100."]}